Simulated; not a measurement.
{"formula": "La4InSi", "space_group": "P2_1/m", "property": "plasma frequency and Fermi velocity", "method": {"name": "r²SCAN", "program": "The DFT code and BoltzTraP2 26.3.1", "known_error": "In our tests on 28 metals, its plasma frequencies missed the measured ones by 13% in the median and were mostly too high, most of all in the magnets Fe and FeSn, at 1.7 and 2.6 times the measured."}, "notes": ["BoltzTraP2 interpolated the bands from 3150 irreducible k-points. The sums over the Fermi surface are at 300 K, without spin–orbit coupling. The plasma frequency is Drude's, unscreened. All electrons are taken to have one mean free path λ, which isn't calculated. Correlations that make electrons heavier are left out.", "These are the figures of the magnetic order that is given, and can change much with that order."], "caution": "The crystal's structure or ground state is in some doubt; see the notes after the results.", "values": {"plasma_frequency_eV": 1.78, "rms_fermi_velocity_1e5_m_per_s": 2.36, "resistivity_times_mean_free_path_1e-16_ohm_m2": 39.7, "lowest_plasma_frequency_eV": 1.64, "highest_plasma_frequency_eV": 1.87, "resistivity_times_mean_free_path_along_best_axis_1e-16_ohm_m2": 35.2, "resistivity_times_mean_free_path_along_worst_axis_1e-16_ohm_m2": 44.8, "spin_polarisation_of_current_percent": 2}, "structure": {"cell": {"a": 5.981, "b": 7.086, "c": 9.105, "beta": 100.51}, "sites": [["La", "2e", 0.1615, 0.25, 0.0455], ["La", "2e", 0.8008, 0.25, 0.6284], ["La", "4f", 0.3378, 0.5205, 0.7458], ["In", "2e", 0.227, 0.25, 0.4174], ["Si", "2e", 0.6564, 0.25, 0.9509]], "relaxed_in": "r²SCAN", "starting_structure": "a calculated one from the Alexandria database"}, "ground_state": {"method": "r²SCAN", "program": "dft", "energy_above_hull_meV_per_atom": 35, "magnetic_order": "ferromagnetic"}, "notes_on_the_results": {"notes": ["The plasma frequency is 1.87 eV along b, 1.81 at 13° from c and 1.64 at 13° from the normal to the bc plane, with a root mean square of 1.78.", "The resistivity times λ is 35.2 × 10⁻¹⁶ Ω m² along b, 40.3 at 20° from c and 44.8 at 20° from the normal to the bc plane, with a harmonic mean of 39.7.", "The mean plasma frequency is 1.27 eV for the majority spin and 1.24 eV for the minority spin, which add in squares. In these sums the two spins have 0.39 and 0.29 states per eV and atom, with root-mean-square velocities of 2.23 and 2.52 × 10⁵ m/s. With one relaxation time, the current's spin polarisation is 2%, in favour of the majority spin.", "The remaining notes are on the crystal's structure and ground state.", "DFT often gives a metal weak moments that the real one lacks, so this one's may not be real."]}, "run_times": {"this_property": ["r²SCAN single point with band energies, 13 runs (12 atoms, 270 k-points, spin-polarised): from 91 s (bands at 65 k-points) to 2.8 min (bands at 788 k-points) on 16 vCPUs (AMD EPYC), summing to 27 min.", "BoltzTraP2, band interpolation and Boltzmann transport, 5 runs (12 atoms, 17 bands): from 3 s (65 irreducible k-points) to 66 s (3,150 irreducible k-points) on 4 vCPUs (AMD EPYC), summing to 85 s.", "Together these used 7.4 vCPU-hours."]}}